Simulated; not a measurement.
{"formula": "Ba2YAg5S6", "space_group": "C2/m", "property": "surface energy and band edges", "of": {"face": "(1 0 -1)", "termination": "Ag, with Ag at 0.73 Å beneath it as cut"}, "method": {"name": "r²SCAN on a slab, with HSE06 for the band edges that are marked so", "program": "dft", "known_error": "In our tests on ten faces, ionisation energies were on average 0.4 eV off in HSE06 and 0.8 in r²SCAN, and up to 1.1 and 1.7 too low (MgO), and seven faces' affinities 0.3 and 0.4 eV off on average, and up to 0.9 and 1.2; the surface energy is untested."}, "notes": ["The cut isn't flat, but goes round some atoms.", "The cut breaks 8.4 Ag–S (2.58 to 2.88 Å), 5.6 Ba–S (3.29 Å) and 2.8 Ag–Ag (2.82 Å) bonds per nm², for the two new faces together.", "The Ag–Ag pairs were taken for bonds by their distances alone. Here those atoms are at most weakly bonded to each other, so those pairs are better read as contacts.", "The slab is bare and stoichiometric. A learned potential (PET-OMat) chose its cut and starting positions, from which r²SCAN relaxed it, with its middle held. A reconstruction may have been missed.", "The remaining notes are on the crystal's structure and ground state.", "r²SCAN puts Cu's and Ag's filled d levels too high, so such a compound's gap is typically 0.6 to 1.1 eV too narrow, and can close."], "structure": {"cell": {"a": 13.948, "b": 4.183, "c": 11.218, "beta": 95.14}, "sites": [["Ag", "2a", 0, 0, 0], ["Ag", "4i", 0.0185, 0, 0.2522], ["Ag", "4i", 0.3557, 0, 0.0419], ["Ba", "4i", 0.2537, 0, 0.7036], ["Y", "2d", 0, 0.5, 0.5], ["S", "4i", 0.1253, 0, 0.4527], ["S", "4i", 0.1586, 0, 0.1007], ["S", "4i", 0.4126, 0, 0.2673]], "relaxed_in": "r²SCAN", "starting_structure": "a calculated one from the Materials Project", "slab": {"atoms": 70, "thickness_A": 22.8, "surface_cell": {"a": 4.18, "b": 17.1, "gamma": 90.0}}}, "values": {"surface_energy_J_per_m2": 0.51, "ionisation_energy_eV": 4.6, "electron_affinity_eV": 2.97, "ionisation_energy_hse06_eV": 4.98, "electron_affinity_hse06_eV": 2.74, "gap_at_face_eV": 1.63, "tensile_surface_stress_averaged_over_directions_N_per_m": -0.5, "outer_atoms_move_out_from_slab_middle_A": {"Ag": -0.35}}, "ground_state": {"method": "r²SCAN", "program": "dft", "energy_above_hull_meV_per_atom": 0, "magnetic_order": "none"}, "run_times": {"this_property": ["The learned potential PET-OMat, first guess at the structure, which DFT may not use (14 atoms): 15 s on 4 vCPUs (AMD EPYC).", "The learned potential PET-OMat, screening and relaxations of candidate slabs, 4 runs (at most 128 atoms): from 59 s (1 face) to 9.1 min (16 faces) on 16 vCPUs (AMD EPYC), summing to 12 min.", "r²SCAN relaxation in a fixed cell, 6 runs (4 k-points, cell with vacuum): from 28 s (42 atoms, 6 steps) to 2.3 min (112 atoms, 6 steps) on 16 vCPUs (AMD EPYC), summing to 7.6 min.", "r²SCAN single point, 12 runs: from 10 s (28 atoms, 3×3×3 k-mesh) to 3.4 min (56 atoms, 56 k-points, cell with vacuum) on 16 vCPUs (AMD EPYC), summing to 12 min.", "r²SCAN single point, 4 runs: from 15 s (14 atoms, 48 k-points) to 46 s (42 atoms, 3 k-points, cell with vacuum) on 4 vCPUs (AMD EPYC), summing to 1.8 min.", "r²SCAN single point with band energies, 3 runs (cell with vacuum): from 2.0 min (84 atoms, 6 k-points, bands at 14 k-points) to 4.3 min (112 atoms, 4 k-points, bands at 14 k-points) on 16 vCPUs (AMD EPYC), summing to 8.7 min.", "r²SCAN single point with band energies, 2 runs (14 atoms, bands at 1 k-point): 10 s (36 k-points) and 11 s (24 k-points) on 4 vCPUs (AMD EPYC).", "HSE06 single point with band energies (14 atoms, 36 k-points, bands at 1 k-point): 81 s on 16 vCPUs (Intel Xeon).", "HSE06 single point, 2 runs (cell with vacuum): 18 min (70 atoms, 2 k-points) and 1.7 h (56 atoms, 4 k-points) on 32 vCPUs (AMD EPYC).", "HSE06 single point (42 atoms, 3 k-points, cell with vacuum): 22 min on 16 vCPUs (AMD EPYC).", "Together these used 82 vCPU-hours.", "These runs were for 4 cuts of its faces together."]}}